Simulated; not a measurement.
{"step": "MoOF4* + H* → MoOF3* + HF*", "face": "Mo(110)", "about": "Part of a network of reactions for the thermal atomic layer deposition of Mo on itself. The slab was cut from the crystal at rev-vdW-DF2's lattice (a = 3.149 Å), and is 6.7 Å thick, with its lowest 50% of atoms held. In rev-vdW-DF2's tests of this slab with Cl, CO and an adatom, a finer k-mesh than the energies' moved an energy of adsorption by up to 0.03 eV (1.5%), a wider cell (where the site was the same) by 0.02 eV (0.8%), and more held layers by 0.02 eV (0.9%), where the percentages are of those energies' mean size. ", "method": "Plane-wave PAW DFT in our DFT code. rev-vdW-DF2 made the structures and vibrations, from starts that learned potentials proposed, and r²SCAN+rVV10, optB88-vdW and RPBE are single points on those structures. optB88-vdW is close kin to rev-vdW-DF2, so their agreement shows little, and RPBE has no dispersion, so it binds large fragments too weakly. A star marks what is adsorbed. Each fragment is alone in its cell on a clean face, where a film that grows is crowded and rough. Energies are electronic, with no zero-point energy unless they say so. The slab is Mo64, with its lowest 32 atoms held, in a cell of 1.12 nm² by 22.5 Å, with a dipole correction. Its k-mesh is 2×2 shifted for structures and 3×3 for energies, which are extrapolated from a Gaussian smearing of 0.2 eV. Each energy had a search for lower electronic states. rev-vdW-DF2's also tested for a magnet, and the other methods have spin only where it found one. Wavenumbers are with the slab held still, so by the reduced mass the stretch of a bond to one of its atoms is too low, by up to about half where that atom is much the lighter. Reactants and products are each at their lowest found, and apart, from runs that aren't among those timed here. For a metal complex that any cycle doses, a whole silane, H2, O2, O3 and N2O, that is only among the forms in which it lands from the gas. Atoms count as bonded within 1.22 times the sum of their covalent radii plus 0.1 Å, and hollows of different stacking aren't told apart.", "search": "The learned potential PET-MAD began 36 scans and 80 guesses with the bonds half made, and refined the lowest. Another learned potential climbed from 32 copies of the lowest tops. DFT tried 2 of the lowest paths, and a lower one may exist. Moves between sites and conformers are taken to be faster than the step. One calculator jumped between all these structures, which is the likely cause of any warning on its trajectory's energy.", "known_errors": ["Against 15 barriers of small molecules on Ru, Rh, Ir and NiAl, derived from measurements (three are those of functionals that match molecular beams, one of them RPBE), the mean absolute error was 0.41 eV (46% of the mean size) in rev-vdW-DF2, 0.50 (55%) in r²SCAN+rVV10, 0.35 (39%) in optB88-vdW and 0.16 (18%) in RPBE. On average rev-vdW-DF2 put the 7 from the gas 0.56 eV (77%) too low, the 5 splittings on the surface 0.29 eV (31%) too low and the 3 recombinations 0.28 eV (22%) too high. In rev-vdW-DF2, 29 differences between them of over 0.2 eV (0.87 on average) were 58% off, and 86% had the right sign. So rev-vdW-DF2 missed our pass mark (0.2 eV and 25%, with differences under 50% off and 85% right in sign). RPBE met it. Trends between faces are barely tested. No measured case had a halogen, a precursor or a large ligand, or was on Mo or a silicide.", "In all 26 whole reactions that were checked against tabulated enthalpies (of metal halides, carbonyls and RuO₄), all four methods put the way from the gaseous precursor to the film too far uphill, by a mean 1.6 to 1.9 eV a molecule (47% to 57% of the mean size). Their spread doesn't show this error, and how it's shared among the steps is unknown.", "A random 162 steps were searched again on PET-MAD alone, about three times as hard and from another seed. In rev-vdW-DF2 its top was over 0.1 eV lower (about 14% of a typical barrier) in 24, and that much higher in 11. Only 10 of the lower ones were converged saddles that lead to the products, and those were at most 0.5 eV lower.", "As a test of the program alone, VASP made r²SCAN+rVV10 single points on the same structures for 1099 steps of smaller fragments without spin. Its barriers differed from our DFT code's by a mean 0.004 eV (0.6% of their mean size), and by at most 0.03."], "outcome": "The top is a saddle that was converged on DFT's forces, with a negative curvature along its mode. DFT relaxations from its two sides gave the structures before and after it. Those could stop at 0.05 eV/Å, so either may be a shelf and no true minimum. It's the highest point of a path of several stages, not all of which DFT followed.", "top_above_the_reactants_eV": {"rev-vdW-DF2": 1.47, "r²SCAN+rVV10": 1.57, "optB88-vdW": 1.52, "RPBE": 1.54, "range": "0.10 eV, 7% of their mean size (0.10 eV without RPBE)"}, "reaction_energy_eV": {"rev-vdW-DF2": 1.09, "r²SCAN+rVV10": 1.31, "optB88-vdW": 1.13, "RPBE": 0.67, "range": "0.64 eV, 61% of their mean size (0.22 eV without RPBE)", "signs": "agree"}, "rates": {"about": "By transition-state theory, at kT/h over the highest in free energy of the top and the two sides, with no tunnelling, diffusion or count of equivalent paths. Where two fragments meet, a constant is per site, and is to be multiplied by both coverages. The adsorbate's atoms vibrate harmonically on a rigid slab, with imaginary modes and those under 50 cm⁻¹ raised to that, which understates the entropy of what is loosely bound.", "°C": [200, 300, 400], "forward": {"rev-vdW-DF2_zero_point_change_to_the_top_eV": -0.07, "rev-vdW-DF2_prefactor_over_the_top_at_300_°C_per_s": "5.4e+12", "log10_rate_constant_per_s": {"rev-vdW-DF2": [-2.3, 0.4, 2.3], "r²SCAN+rVV10": [-3.4, -0.5, 1.5], "optB88-vdW": [-2.8, -0.1, 1.9], "RPBE": [-3.0, -0.2, 1.8], "range": [1.1, 0.9, 0.8], "range_without_RPBE": [1.1, 0.9, 0.8]}}, "backward": {"rev-vdW-DF2_zero_point_change_to_the_top_eV": -0.1, "rev-vdW-DF2_prefactor_over_the_top_at_300_°C_per_s": "7.8e+10", "log10_rate_constant_per_s": {"rev-vdW-DF2": [7.9, 8.4, 8.7], "r²SCAN+rVV10": [9.2, 9.5, 9.6], "optB88-vdW": [7.7, 8.3, 8.6], "RPBE": [2.7, 4.1, 5.1], "range": [6.5, 5.4, 4.5], "range_without_RPBE": [1.5, 1.2, 1.0]}}}, "in_rev-vdW-DF2": {"apart": {"MoOF4*": "Mo to 4 Mo; F to 1 Mo (×3); O to 3 Mo", "H*": "H to 3 Mo", "MoOF3*": "Mo to 4 Mo; F to 1 Mo (×2); O to 1 Mo", "HF*": "F to 1 Mo"}, "along_the_path": {"before": {"eV_against_the_top_on_the_structures_mesh": -1.4, "parting_Mo1–F3_Å": 1.89, "forming_F3–H7_Å": 2.82, "bonded": "Mo to 4 Mo; F to 1 Mo (×3); O to 3 Mo; H to 3 Mo"}, "top": {"eV_against_the_top_on_the_structures_mesh": 0.0, "parting_Mo1–F3_Å": 2.18, "forming_F3–H7_Å": 1.13, "bonded": "Mo to 4 Mo; F to 1 Mo (×3); O to 3 Mo"}, "after": {"eV_against_the_top_on_the_structures_mesh": -0.08, "parting_Mo1–F3_Å": 2.64, "forming_F3–H7_Å": 0.96, "bonded": "Mo to 4 Mo; F to 1 Mo (×3); O to 3 Mo"}}, "at_the_top": {"bonds_to_the_slab_Å": {"Mo1–Mo(s)": [2.6, 2.75, 2.76, 3.09], "F2–Mo(s)": [2.24], "F4–Mo(s)": [2.14], "F5–Mo(s)": [2.14], "O6–Mo(s)": [2.07, 2.08, 2.19]}, "own_bonds_Å": {"Mo1–F2": 2.03, "Mo1–F3": 2.18, "Mo1–F4": 2.02, "Mo1–F5": 2.06, "Mo1–O6": 2.1, "F3–H7": 1.13}, "bader_charge_e": -1.95, "bader_charges_e": {"Mo1": 1.48, "F2": -0.67, "F3": -0.67, "F4": -0.66, "F5": -0.68, "O6": -1.08, "H7": 0.33}, "work_function_eV": {"clean": 4.84, "with_it": 5.02}, "d_band_centre_of_the_bonded_atoms_when_clean_eV": -0.21, "largest_move_of_a_slab_atom_Å": 0.2, "wavenumbers_cm-1": "625i 79 104 142 179 187 208 218 228 263 291 314 362 411 424 456 462 487 512 631 970", "structure_Å": "Mo1 0.00 0.00 2.08; F2 -1.25 1.57 2.41; F3 -0.44 -1.98 2.87; F4 1.25 1.58 2.23; F5 1.81 -0.97 2.27; O6 -1.90 -0.51 1.33; H7 -0.46 -2.53 1.89; Mo(s) -0.59 -1.35 -0.06; Mo(s) -1.52 1.33 0.20; Mo(s) 2.08 -1.23 0.16; Mo(s) 1.26 1.42 0.10; Mo(s) -3.39 -1.18 0.07"}}, "run_times": ["a search for a fragment's poses with the learned potential PET-MAD (70 atoms): 1,180 s on 16 vCPUs (AMD EPYC).", "a search for a step's saddles with the learned potential PET-MAD (71 atoms): 3,312 s on 16 vCPUs (AMD EPYC).", "rev-vdW-DF2 search for a saddle and its ends in our DFT code, with the learned potential PET-MAD choosing the steps (71 atoms): 1,602 s on 16 vCPUs (AMD EPYC).", "rev-vdW-DF2 relaxation of a slab in our DFT code (64 atoms): 29 s on 16 vCPUs (AMD EPYC).", "rev-vdW-DF2 single point on a slab in our DFT code, with a search for lower electronic states, 3 runs (64 to 71 atoms): 19 to 453 s each on 16 vCPUs (AMD EPYC).", "r²SCAN+rVV10 single point on a slab in our DFT code, with a search for lower electronic states, 2 runs (64 to 71 atoms): 123 to 189 s each on 16 vCPUs (AMD EPYC).", "optB88-vdW single point on a slab in our DFT code, with a search for lower electronic states, 2 runs (64 to 71 atoms): 37 to 91 s each on 16 vCPUs (AMD EPYC).", "RPBE single point on a slab in our DFT code, with a search for lower electronic states, 2 runs (64 to 71 atoms): 32 to 69 s each on 16 vCPUs (AMD EPYC).", "searches for saddles and their ends with a learned potential, and not DFT (71 atoms): 20 s on one shared H100.", "rev-vdW-DF2 force constants of an adsorbate by finite differences in our DFT code, 2 runs (71 atoms): 299 to 378 s each on 16 vCPUs (AMD EPYC)."]}